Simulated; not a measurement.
{"series": "SiH3F*, on the clean faces of conductors", "what_changes": "the face", "about": "These values are gathered from the members' own records, and the series may have further members that aren't given here. A pair of members is compared in the methods that have both. The methods disagree on it if two put it in opposite orders, each by more than any stated margin, and it's otherwise too close to tell if one is within that margin. Signs are counted likewise. A percentage is null where the mean size is within the margin. Agreement between methods doesn't show that they're right.", "quantities": [{"quantity": "the energy of SiH3F(g) → SiH3F*, in eV", "methods_and_checks": ["Plane-wave PAW DFT. rev-vdW-DF2 made the structures and vibrations, from starts that learned potentials proposed, and r²SCAN+rVV10, optB88-vdW and RPBE are single points on those structures. optB88-vdW is close kin to rev-vdW-DF2, so their agreement shows little, and RPBE has no dispersion, so it binds large fragments too weakly. A star marks what is adsorbed. Each fragment is alone in its cell on a clean face, where a film that grows is crowded and rough. Energies are electronic, with no zero-point energy unless they say so. Against 9 binding energies of H, O and small molecules on Ru, Rh and Ir, derived from measurements, the mean absolute error was 0.33 eV (29% of the mean size) in rev-vdW-DF2, 0.49 (43%) in r²SCAN+rVV10, 0.33 (29%) in optB88-vdW and 0.29 (25%) in RPBE. In rev-vdW-DF2, all of them were too strong. RPBE's error is mostly that of NH₃ and two alkanes, which it binds too weakly or not at all. In rev-vdW-DF2, 7 differences between them of over 0.2 eV (0.61 on average) were 25% off, and 100% had the right sign. So rev-vdW-DF2 missed our pass mark (0.2 eV and 25%, with differences under 50% off and 85% right in sign). Trends between faces are barely tested. No measured case had a halogen, a precursor or a large ligand, or was on Mo or a compound."], "members": [{"member": "C49-TiSi₂(021)", "rev-vdW-DF2": -0.37, "r²SCAN+rVV10": -0.38, "optB88-vdW": -0.36, "RPBE": 0.15}, {"member": "C54-TiSi₂(111)", "note": "In DFT 1 of its 5 starts didn't stay whole, and the lowest of those became SiH2F* + H*, so this minimum may be a high and short-lived one, whose energy is no guide to how strongly the face binds it.", "rev-vdW-DF2": -0.45, "r²SCAN+rVV10": -0.5, "optB88-vdW": -0.38, "RPBE": 0.09}, {"member": "C54-TiSi₂(131)", "rev-vdW-DF2": -1.31, "r²SCAN+rVV10": -1.41, "optB88-vdW": -1.22, "RPBE": -0.63}, {"member": "CoSi(100)", "note": "In DFT 1 of its 5 starts didn't stay whole, and the lowest of those became SiH2F* + H*, so this minimum may be a high and short-lived one, whose energy is no guide to how strongly the face binds it.", "rev-vdW-DF2": -1.16, "r²SCAN+rVV10": -1.37, "optB88-vdW": -1.1, "RPBE": -0.62}, {"member": "CoSi₂(111)", "rev-vdW-DF2": -0.26, "r²SCAN+rVV10": -0.26, "optB88-vdW": -0.3, "RPBE": 0.09}, {"member": "CsCl-type RuSi(110)", "note": "In DFT 1 of its 2 starts didn't stay whole, and the lowest of those became SiH2F* + H*, so this minimum may be a high and short-lived one, whose energy is no guide to how strongly the face binds it.", "rev-vdW-DF2": -1.67, "r²SCAN+rVV10": -1.92, "optB88-vdW": -1.48, "RPBE": -1.03}, {"member": "HfSi(210)", "rev-vdW-DF2": -1.41, "r²SCAN+rVV10": -1.54, "optB88-vdW": -1.34, "RPBE": -0.77}, {"member": "Ir(211)", "note": "In DFT 2 of its 3 starts didn't stay whole, and the lowest of those became SiHF* + 2 H*, so this minimum may be a high and short-lived one, whose energy is no guide to how strongly the face binds it.", "rev-vdW-DF2": -0.33, "r²SCAN+rVV10": -0.46, "optB88-vdW": -0.39, "RPBE": 0.18}, {"member": "IrSi(011)", "note": "In DFT 4 of its 5 starts didn't stay whole, and the lowest of those became SiH2F* + H*, so this minimum may be a high and short-lived one, whose energy is no guide to how strongly the face binds it.", "rev-vdW-DF2": -0.29, "r²SCAN+rVV10": -0.37, "optB88-vdW": -0.3, "RPBE": 0.15}, {"member": "MnP-type RhSi(011)", "note": "In DFT 1 of its 5 starts didn't stay whole, and the lowest of those became SiH2F* + H*, so this minimum may be a high and short-lived one, whose energy is no guide to how strongly the face binds it.", "rev-vdW-DF2": -0.68, "r²SCAN+rVV10": -0.89, "optB88-vdW": -0.58, "RPBE": -0.12}, {"member": "Mo(110)", "rev-vdW-DF2": -2.49, "r²SCAN+rVV10": -2.85, "optB88-vdW": -2.3, "RPBE": -1.87}, {"member": "Mo(111)", "note": "In DFT 1 of its 3 starts didn't stay whole, and the lowest of those became SiH2F* + H*, so this minimum may be a high and short-lived one, whose energy is no guide to how strongly the face binds it.", "rev-vdW-DF2": -1.48, "r²SCAN+rVV10": -1.73, "optB88-vdW": -1.39, "RPBE": -0.92}, {"member": "Mo(321)", "note": "In DFT 1 of its 2 starts didn't stay whole, and the lowest of those became SiH2F* + H*, so this minimum may be a high and short-lived one, whose energy is no guide to how strongly the face binds it.", "rev-vdW-DF2": -2.31, "r²SCAN+rVV10": -2.69, "optB88-vdW": -2.13, "RPBE": -1.73}, {"member": "Mo₃Si(110)", "rev-vdW-DF2": -1.56, "r²SCAN+rVV10": -1.72, "optB88-vdW": -1.43, "RPBE": -0.99}, {"member": "Mo₅Si₃(110)", "rev-vdW-DF2": -1.25, "r²SCAN+rVV10": -1.41, "optB88-vdW": -1.13, "RPBE": -0.63}, {"member": "NbSi₂(10-12)", "note": "In DFT 1 of its 2 starts didn't stay whole, and the lowest of those became SiH2F* + H*, so this minimum may be a high and short-lived one, whose energy is no guide to how strongly the face binds it.", "rev-vdW-DF2": -1.0, "r²SCAN+rVV10": -1.09, "optB88-vdW": -0.85, "RPBE": -0.34}, {"member": "NiSi(010)", "rev-vdW-DF2": -0.9, "r²SCAN+rVV10": -1.11, "optB88-vdW": -0.78, "RPBE": -0.3}, {"member": "NiSi(111)", "rev-vdW-DF2": -0.31, "r²SCAN+rVV10": -0.33, "optB88-vdW": -0.34, "RPBE": 0.13}, {"member": "NiSi₂(111)", "rev-vdW-DF2": -0.25, "r²SCAN+rVV10": -0.25, "optB88-vdW": -0.29, "RPBE": 0.1}, {"member": "PtSi(011)", "rev-vdW-DF2": -0.25, "r²SCAN+rVV10": -0.28, "optB88-vdW": -0.31, "RPBE": 0.13}, {"member": "TaSi₂(10-12)", "note": "In DFT 1 of its 2 starts didn't stay whole, and the lowest of those became SiH2F* + H*, so this minimum may be a high and short-lived one, whose energy is no guide to how strongly the face binds it.", "rev-vdW-DF2": -0.98, "r²SCAN+rVV10": -1.11, "optB88-vdW": -0.83, "RPBE": -0.32}, {"member": "Ti₅Si₃(0001)", "note": "It has no spin in r²SCAN+rVV10, which would make the slab a stronger magnet. Its energy includes rev-vdW-DF2's change with spin less the clean slab's, of -0.02 eV. It had the program's warning on its electronic state: unconfirmed state.", "rev-vdW-DF2": -2.54, "r²SCAN+rVV10": -2.73, "optB88-vdW": -2.42, "RPBE": -1.8}, {"member": "W(110)", "rev-vdW-DF2": -2.72, "r²SCAN+rVV10": -3.23, "optB88-vdW": -2.49, "RPBE": -2.13}, {"member": "ZrSi₂(021)", "rev-vdW-DF2": -0.49, "r²SCAN+rVV10": -0.5, "optB88-vdW": -0.49, "RPBE": 0.0}, {"member": "hexagonal MoSi₂(10-11)", "rev-vdW-DF2": -0.26, "r²SCAN+rVV10": -0.26, "optB88-vdW": -0.31, "RPBE": 0.1}, {"member": "tetragonal MoSi₂(110)", "rev-vdW-DF2": -1.35, "r²SCAN+rVV10": -1.5, "optB88-vdW": -1.21, "RPBE": -0.67}, {"member": "tetragonal MoSi₂(112)", "rev-vdW-DF2": -0.29, "r²SCAN+rVV10": -0.3, "optB88-vdW": -0.33, "RPBE": 0.09}, {"member": "tetragonal WSi₂(112)", "rev-vdW-DF2": -0.28, "r²SCAN+rVV10": -0.29, "optB88-vdW": -0.32, "RPBE": 0.09}, {"member": "δ-Ni₂Si(100)", "rev-vdW-DF2": -1.8, "r²SCAN+rVV10": -2.13, "optB88-vdW": -1.65, "RPBE": -1.19}], "agreement": {"margin": 0.05, "all methods but RPBE": {"on_each_member's_sign": {"agree": 29, "disagree": 0}, "on_each_pair's_order": {"agree": 348, "disagree": 1, "too_close_to_tell": 57}}, "all methods": {"on_each_member's_sign": {"agree": 17, "disagree": 11, "too_close_to_tell": 1}, "on_each_pair's_order": {"agree": 335, "disagree": 12, "too_close_to_tell": 59}}, "r²SCAN+rVV10 against rev-vdW-DF2": {"on_each_member's_sign": {"agree": 29, "disagree": 0}, "on_each_pair's_order": {"agree": 358, "disagree": 0, "too_close_to_tell": 48}, "mean_difference": -0.144, "mean_absolute_difference_as_percent_of_the_mean_size": 13.7, "mean_absolute_difference_in_changes_between_members_as_percent_of_their_mean_size": 16.8}, "optB88-vdW against rev-vdW-DF2": {"on_each_member's_sign": {"agree": 29, "disagree": 0}, "on_each_pair's_order": {"agree": 355, "disagree": 0, "too_close_to_tell": 51}, "mean_difference": 0.0686, "mean_absolute_difference_as_percent_of_the_mean_size": 9.0, "mean_absolute_difference_in_changes_between_members_as_percent_of_their_mean_size": 11.9}, "RPBE against rev-vdW-DF2": {"on_each_member's_sign": {"agree": 17, "disagree": 11, "too_close_to_tell": 1}, "on_each_pair's_order": {"agree": 342, "disagree": 6, "too_close_to_tell": 58}, "mean_difference": 0.541, "mean_absolute_difference_as_percent_of_the_mean_size": 51.5, "mean_absolute_difference_in_changes_between_members_as_percent_of_their_mean_size": 15.0}}}]}